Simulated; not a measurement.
{"formula": "Ba2Po3", "space_group": "P-1", "property": "orbital make-up of the electronic states", "method": {"name": "r²SCAN+rVV10, with Löwdin's projections of the states", "program": "our DFT code", "known_error": "In our tests on 61 crystals, our DFT code and VASP agreed within 0.05 eV on a centre and 1 point on a share nine times in ten, but another choice of orbitals often changes a share by 10 to 60% of itself, and typically moves a centre by 0.1 eV, or by 0.3 for an early metal's d and 0.7 for a metal's p."}, "notes": ["Our DFT code projects the states on free atoms' orbitals, made orthogonal by Löwdin's method, and our own script averages over energy, so counts and shares are approximate.", "A shell's centre is the mean energy of the middle 80% of its filled states, over all its element's atoms, and its marks are the means around their 10% and 90% points. Its count includes its share of the bonds, so a formally empty shell has one too.", "Energies are from the valence-band top, and states are counted down to −17 eV. A shell may have gaps between its marks, so its centre is a mean and needn't be a level. Weight in a distant band can pull a mark far out, and the centre too.", "The shares of the highest filled and the lowest empty state are means over any states that are degenerate with them. Those within 0.3 eV can differ, since a flatter band nearby can outweigh that state.", "The rest of the states lies in shells that aren't named, such as most elements' outer s, or in no orbital, as between the atoms. Most metals' empty p shells aren't projected on, so their neighbours' counts and shares take in part of that weight.", "The empty d shell of Ba is projected on for the shares, and not for the counts.", "The d shell of Ba is wide enough to take in part of the neighbours' states, so its weight in the filled states can be too high.", "These states are calculated without spin–orbit coupling, which would split Ba 5p and Po 6p, and could mix or swap the make-up of the band edges.", "The remaining notes are on the crystal's structure and ground state.", "Nearly all the compounds of Po from which the hull is built are copies of like elements' compounds, so a missing competing phase is likelier than usual.", "The ground state's two gaps alone don't show whether spin–orbit coupling has inverted the bands.", "Without spin–orbit coupling, the gap in r²SCAN+rVV10 of a compound of Pb, Bi or Po can be far wider than the real one, as it is in PbTe and Bi₂Te₃.", "With spin–orbit coupling a gap in r²SCAN+rVV10 is usually too narrow, unless the bands are inverted, so it needn't be nearer the real one than the gap without."], "values": {"filled_shells": {"Ba 5p": {"electrons_per_atom": 6.0, "centre_eV": -13.65, "lower_mark_eV": -14.0, "upper_mark_eV": -13.0}, "Po 6p": {"electrons_per_atom": 4.9, "centre_eV": -1.85, "lower_mark_eV": -3.4, "upper_mark_eV": -0.6}}, "shares_within_0.3_eV_of_the_valence_band_top_percent": {"Po 6p": 88, "Ba 5d": 9, "the rest": 2}, "shares_within_0.3_eV_of_the_conduction_band_bottom_percent": {"Po 6p": 72, "Ba 5d": 17, "the rest": 11}, "shares_of_the_highest_filled_state_percent": {"Po 6p": 93, "Ba 5d": 4, "the rest": 2}, "shares_of_the_lowest_empty_state_percent": {"Po 6p": 67, "Ba 5d": 14, "the rest": 18}}, "structure": {"cell": {"a": 5.515, "b": 5.965, "c": 7.288, "alpha": 81.27, "beta": 77.14, "gamma": 71.84}, "sites": [["Ba", "2i", 0.3164, 0.2902, 0.2271], ["Po", "1a", 0, 0, 0], ["Po", "2i", 0.3237, 0.3169, 0.7093]], "relaxed_in": "r²SCAN+rVV10", "starting_structure": "a guess, made by putting other elements into another crystal's structure, with its cell estimated from like compounds, by learned potentials and a fit to DFT's volumes"}, "ground_state": {"method": "r²SCAN+rVV10", "program": "our DFT code", "energy_above_hull_meV_per_atom": 73, "magnetic_order": "none"}, "notes_on_the_results": {"notes": ["The highest energy at which Ba 5p holds most of the states is −13.48 eV, and the next band begins 0.30 eV above that."]}, "run_times": {"this_property": ["Our DFT code, r²SCAN+rVV10 single point with density of states, 2 runs (5 atoms, 120 k-points, 880-point k-mesh for the density of states): 20 to 22 s each on 16 vCPUs (AMD EPYC).", "Of these, the runs added for the analysis of the shells (methods run: r²SCAN+rVV10) used 5.9 vCPU-minutes.", "Of these, the runs added for the analysis of the band edges (methods run: r²SCAN+rVV10) used 5.3 vCPU-minutes.", "A calculation may also rest on runs that weren't added for it."]}}